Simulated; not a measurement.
{"formula": "Ag2GaS3", "space_group": "Cc", "property": "lattice thermal conductivity", "of": {"temperature_K": 600}, "method": {"name": "the phonons' Boltzmann equation with three-phonon, four-phonon and isotope scattering but none by electrons, and wave-like tunnelling between branches, on forces from r²SCAN", "program": "The DFT code, phono3py 4.13 and FourPhonon 1.3, with our own scripts for the force constants", "known_error": "In our tests near 300 K, some in PBEsol, crystals that were too anharmonic for this method or had imaginary modes came out at 0.3 to 4 times the measured value."}, "notes": ["The crystal is taken as perfectly ordered, and any mixing of its elements on one kind of site, as in a solid solution, would usually lower the conductivity, and greatly if their masses differ widely.", "In r²SCAN the crystal has no gap, or one of under 0.1 eV. Heat that electrons carry, which is most of a good metal's, is left out, and so is their scattering of phonons. In our test, InAs, InSb and black phosphorus, whose calculated gaps are under 0.1 eV, came within 13% of their measured conductivities. Cu, TiC and θ-TaN came within 15% of the lattice's part in published calculations that have that scattering, but W was 4 times as high. Al was about 2 to 3.5 times as high as published even without it. TiN, HfN, TaC and NbC, which were checked for their high values, were 4 to 9 times as high as published lattice parts.", "An element's sites are numbered in the order in which the structure lists them.", "The supercells' electrons are smeared by 0.2 eV, which weakens any anomaly that comes from the Fermi surface.", "Wavevectors q are in the reciprocal axes of the conventional cell."], "caution": "Some of these results are doubtful; see the notes after them.", "values": {"conductivity_W_per_m_K": null}, "structure": {"cell": {"a": 6.794, "b": 12.171, "c": 6.678, "beta": 107.46}, "sites": [["Ag", "4a", 0, 0.0896, 0], ["Ag", "4a", 0.0071, 0.2523, 0.5009], ["Ga", "4a", 0.0191, 0.4218, 0.0123], ["S", "4a", 0.368, 0.4181, 0.1146], ["S", "4a", 0.3917, 0.2331, 0.6141], ["S", "4a", 0.3963, 0.0725, 0.149]], "relaxed_in": "r²SCAN", "starting_structure": "a calculated one from the Open Quantum Materials Database"}, "ground_state": {"method": "r²SCAN", "program": "dft", "energy_above_hull_meV_per_atom": 76, "magnetic_order": "none"}, "notes_on_the_results": {"notes": ["The conductivity isn't settled, since in displacements as large as thermal motion's at 600 K the cubic forces are 35.4% of the harmonic ones, and we trust force constants of the lattice at rest only up to 30%. The fitted force constants give no imaginary phonon.", "Its phonons' widths are on average 8.3% of their frequencies, where we trust this perturbation theory only up to 8%. Without four-phonon scattering, whose calculated rates are unsure once they are so high, the mean width would be 4.2%. The solution itself came to 0.61 W/(m K), as a mean over directions. That and the figures below may be far off, and count as no values. In our tests, crystals that were too anharmonic mostly came out at 0.4 to 0.9 times their measured conductivities, but CuI at 4 times. The force constants were fitted to the forces in 142 randomly displaced supercells, without the long-range forces of Born charges, which need a gap.", "By direction, the solution came to 0.59 W/(m K) along a, 0.55 along b and 0.70 along c, and its principal values are 0.55, 0.58 and 0.70. The lowest lies along b.", "The heat capacity is 1.85 MJ/(m³ K). In displacements as large as classical thermal motion's, the cubic forces are 35% of the harmonic ones. The strongest bonds set that figure, which says little of a loosely held atom. Over all the modes, most of which carry little heat, the phonons' widths are on average 8.3% of their frequencies, and would be 4.2% without four-phonon scattering. Four-phonon collisions make 35% of the scattering of those that carry the heat.", "Half of the heat is carried by phonons below 24 cm⁻¹, and nine tenths below 70, in a spectrum that reaches 348 and whose widest gap runs from 164 to 206. Half is carried by free paths of over 17 nm, in modes that hold 0.36% of the heat capacity. Half is carried by phonons that are faster than 1.7 km/s, and half by those that live longer than 9.0 ps. These medians follow whichever modes still carry the heat, so more scattering can raise them.", "By frequency, in steps of 20 cm⁻¹ from zero, the shares of the heat are 35, 45, 8, 4, 2 and 3%, with 2% above 120. By branch, counted from the lowest at each wavevector, the first 6 carry 31, 33, 17, 1, 2 and 1%, and the other 30 together 15%.", "These are the 8 modes with the largest shares of the heat on this mesh of 810 wavevectors, each with its number of equivalent wavevectors, its frequency, speed and lifetime, and their joint share: branch 3 at q = (1/9, 0, 0), ×2, 24 cm⁻¹, 4.0 km/s, 12 ps, 3.2%; branch 2 at q = (1/9, 1/5, −1/9), ×4, 16 cm⁻¹, 2.1 km/s, 26 ps, 3.1%; branch 2 at q = (0, 1/5, 1/9), ×4, 17 cm⁻¹, 2.1 km/s, 24 ps, 2.9%; branch 3 at q = (0, 1/5, 0), ×2, 25 cm⁻¹, 4.3 km/s, 9.2 ps, 2.7%; branch 3 at q = (0, 0, 1/9), ×2, 25 cm⁻¹, 4.2 km/s, 9.3 ps, 2.6%; branch 2 at q = (1/9, 0, −1/9), ×2, 14 cm⁻¹, 2.1 km/s, 34 ps, 2.4%; branch 3 at q = (1/9, 0, −1/9), ×2, 26 cm⁻¹, 3.6 km/s, 11 ps, 2.3%; branch 2 at q = (0, 0, 1/9), ×2, 10 cm⁻¹, 1.8 km/s, 43 ps, 2.2%. The modes nearest Γ also stand for the longer waves that the mesh misses, so their shares, and those of the lowest frequencies, depend on the mesh. The four-phonon rates are sampled at random, so the lifetime and share of a mode that is scattered mostly that way can be far off.", "It would be 50% higher without four-phonon scattering, the same with one isotope of each element, and the same by relaxation times, which treat every collision as resisting the flow. Tunnelling between modes gives 27% of it, or 0.17 W/(m K), which is left out of the shares of the heat above. Our own correction for the longest sound waves, which phono3py's mesh samples poorly, gives 12% of the conductivity. In grains of 100 nm, whose walls scatter every phonon, it is 0.52 W/(m K), or 85% as much. That includes 0.17 W/(m K) of tunnelling, which was calculated again with the walls' scattering added to the modes' widths. Of the heat in those grains, tunnelling aside, half is carried below 26 cm⁻¹ and nine tenths below 82, and the lowest three branches carry 76%. With tunnelling, the conductivity within such a grain is 0.49 W/(m K) along a, 0.48 along b and 0.59 along c. Tunnelling isn't calculated again for the mean values without four-phonon scattering and with one isotope of each element, but is held at 0.17 W/(m K).", "By the fitted force constants, the lowest optical mode at Γ is 39 cm⁻¹, moving the atoms mostly along a, with 81% of its kinetic energy on Ag (46% on Ag1 and 35% on Ag2) and 13% on S; and the lowest mode of the waves that double the cell, at q = (1/2, 1/2, 0), is 29 cm⁻¹, moving the atoms mostly along c, with 58% of its kinetic energy on Ag (37% on Ag2 and 21% on Ag1), 22% on S and 20% on Ga. Under 40 cm⁻¹ the fit can be off by tens of cm⁻¹, and can hide a weak instability. A mode can be low because its atoms are heavy, so these shares needn't show which atom is held most loosely.", "At 600 K its phonons are strongly damped. Heat then also shifts their frequencies, which is left out, and can change the value by a third or more.", "A separate calculation of its harmonic spectrum, by frozen waves, found no imaginary mode at its own wavevectors."]}, "run_times": {"this_property": ["Drawing of randomly displaced supercells: 2 s on 4 vCPUs (AMD EPYC).", "r²SCAN single point, 146 runs: from 8 s (36 atoms, 24 k-points) to 84 s (60 atoms, 24 k-points) on 16 vCPUs, summing to 77 min.", "phono3py and FourPhonon, phonon Boltzmann transport with three-phonon scattering and randomly sampled four-phonon processes, after a fit of force constants to given forces (12 atoms, 810 three-phonon q-points): 11 min on 16 vCPUs (AMD EPYC).", "Together these used 24 vCPU-hours."]}}